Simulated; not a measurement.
{"fragment": "AlCl", "formula": "AlCl", "face": "Ir(111)", "about": "Part of a network of reactions for the thermal atomic layer deposition of Ir on itself. The slab was cut from the crystal at rev-vdW-DF2's lattice (a = 3.859 Å), and is 11.1 Å thick, with its lowest 67% of atoms held. In rev-vdW-DF2's tests of this slab with Cl, CO and an adatom, a finer k-mesh than the energies' moved an energy of adsorption by up to 0.02 eV (1.0%), a wider cell (where the site was the same) by 0.05 eV (2.3%), and more held layers by 0.06 eV (2.9%), where the percentages are of those energies' mean size.", "method": "Plane-wave PAW DFT. rev-vdW-DF2 made the structures and vibrations, from starts that learned potentials proposed, and r²SCAN+rVV10, optB88-vdW and RPBE are single points on those structures. optB88-vdW is close kin to rev-vdW-DF2, so their agreement shows little, and RPBE has no dispersion, so it binds large fragments too weakly. A star marks what is adsorbed. Each fragment is alone in its cell on a clean face, where a film that grows is crowded and rough. Energies are electronic, with no zero-point energy unless they say so. The slab is Ir96, with its lowest 64 atoms held, in a cell of 1.03 nm² by 27.5 Å, with a dipole correction. Its k-mesh is 2×2 shifted for structures and 3×3 shifted for energies, which are extrapolated from a Gaussian smearing of 0.2 eV. Each energy had a search for lower electronic states. rev-vdW-DF2's also tested for a magnet, and the other methods have spin only where it found one. Free molecules and solids were relaxed in rev-vdW-DF2 too, in cells and meshes of their own, and each method has one cutoff for them and the slab. Atoms count as bonded within 1.22 times the sum of their covalent radii plus 0.1 Å, and hollows of different stacking aren't told apart. Wavenumbers are with the slab held still, so by the reduced mass the stretch of a bond to one of its atoms is too low, by up to about half where that atom is much the lighter.", "search": "The learned potential PET-MAD relaxed 40 starts, which were made by docking it at random sites. It then tried 16 changes to the lowest. Another learned potential relaxed 48 more starts. DFT relaxed 2 of the proposed structures.", "known_errors": ["Against 9 binding energies of H, O and small molecules on Ru, Rh and Ir, derived from measurements, the mean absolute error was 0.33 eV (29% of the mean size) in rev-vdW-DF2, 0.49 (43%) in r²SCAN+rVV10, 0.33 (29%) in optB88-vdW and 0.29 (25%) in RPBE. In rev-vdW-DF2, all of them were too strong. RPBE's error is mostly that of NH₃ and two alkanes, which it binds too weakly or not at all. In rev-vdW-DF2, 7 differences between them of over 0.2 eV (0.61 on average) were 25% off, and 100% had the right sign. So rev-vdW-DF2 missed our pass mark (0.2 eV and 25%, with differences under 50% off and 85% right in sign). Trends between faces are barely tested. No measured case had a halogen, a precursor or a large ligand, or was on Mo or a compound.", "In all 26 whole reactions that were checked against tabulated enthalpies (of metal halides, carbonyls and RuO₄), all four methods put the way from the gaseous precursor to the film too far uphill, by a mean 1.6 to 1.9 eV a molecule (47% to 57% of the mean size). Their spread doesn't show this error, and how it's shared among the steps is unknown.", "A random 75 early fragments were searched again, about three times as hard and from another seed. In rev-vdW-DF2 that found a state over 0.1 eV lower (3% of a mean formation energy) in 6 of them, by at most 0.8 eV. The larger ones among them had had about 50 to 65 starts on PET-MAD, where later ones have 112."], "adsorption_energy_eV": {"reaction": "AlCl(g) → AlCl*", "rev-vdW-DF2": -3.56, "r²SCAN+rVV10": -4.18, "optB88-vdW": -3.51, "RPBE": -3.11, "range": "1.07 eV, 30% of their mean size (0.67 eV without RPBE)", "signs": "agree"}, "formation_energy_eV": {"reaction": "Al(solid) + HCl(g) → AlCl* + 0.5 H2(g)", "rev-vdW-DF2": -3.18, "r²SCAN+rVV10": -3.42, "optB88-vdW": -3.31, "RPBE": -2.77, "range": "0.65 eV, 21% of their mean size (0.24 eV without RPBE)", "signs": "agree"}, "desorption": {"about": "Whole, by detailed balance with an ideal gas, assuming that every collision sticks with no barrier, on 15 sites a nm². It may react sooner. The adsorbate's atoms vibrate harmonically on a rigid slab, with imaginary modes and those under 50 cm⁻¹ raised to that, which understates the entropy of what is loosely bound.", "°C": [200, 300, 400], "rev-vdW-DF2_zero_point_change_on_adsorbing_eV": 0.05, "free_energy_of_adsorption_at_10_Pa_eV": {"rev-vdW-DF2": [-2.38, -2.14, -1.91], "r²SCAN+rVV10": [-3.0, -2.76, -2.53], "optB88-vdW": [-2.32, -2.09, -1.86], "RPBE": [-1.92, -1.69, -1.45]}, "log10_rate_constant_per_s": {"rev-vdW-DF2": [-21.3, -14.9, -10.4], "r²SCAN+rVV10": [-27.9, -20.3, -15.0], "optB88-vdW": [-20.7, -14.4, -10.0], "RPBE": [-16.4, -10.9, -6.9], "range": [11.5, 9.4, 8.1], "range_without_RPBE": [7.2, 5.9, 5.0]}}, "in_rev-vdW-DF2": {"bonded": "Al to 3 Ir", "bonds_to_the_slab_Å": {"Al1–Ir(s)": [2.49, 2.5, 2.5]}, "own_bonds_Å": {"Al1–Cl2": 2.09}, "bader_charge_e": 1.27, "bader_charges_e": {"Al1": 2.06, "Cl2": -0.79}, "work_function_eV": {"clean": 5.75, "with_it": 5.93}, "d_band_centre_of_the_bonded_atoms_when_clean_eV": -2.13, "largest_move_of_a_slab_atom_Å": 0.08, "wavenumbers_cm-1": "49 49 158 160 206 587", "poses_and_their_eV_above_it_on_the_structures_mesh": [["Al to 3 Ir", 0.0], ["Al to 3 Ir", 0.07]], "structure_Å": "Al1 0.00 0.00 1.93; Cl2 0.00 0.00 4.02; Ir(s) 1.42 -0.82 0.05; Ir(s) -0.01 1.64 0.04; Ir(s) -1.42 -0.81 0.04"}, "run_times": ["a search for a fragment's poses with the learned potential PET-MAD (98 atoms): 142 s on 16 vCPUs (AMD EPYC).", "relaxations with a learned potential, and not DFT (98 atoms): 8 s on one shared H100.", "rev-vdW-DF2 relaxation of a slab, 3 runs (96 to 98 atoms): 58 to 172 s each on 16 vCPUs (AMD EPYC).", "rev-vdW-DF2 single point on a slab, with a search for lower electronic states, 3 runs (96 to 98 atoms): 30 to 1,030 s each on 16 vCPUs (AMD EPYC, Intel Xeon).", "r²SCAN+rVV10 single point on a slab, with a search for lower electronic states, 2 runs (96 to 98 atoms): 206 to 825 s each on 16 vCPUs (AMD EPYC, Intel Xeon).", "optB88-vdW single point on a slab, with a search for lower electronic states, 2 runs (96 to 98 atoms): 52 to 65 s each on 16 vCPUs (AMD EPYC).", "RPBE single point on a slab, with a search for lower electronic states, 2 runs (96 to 98 atoms): 39 to 220 s each on 16 vCPUs (AMD EPYC, Intel Xeon).", "rev-vdW-DF2 force constants of an adsorbate by finite differences in the DFT code (98 atoms): 501 s on 16 vCPUs (Intel Xeon)."]}